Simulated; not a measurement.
{"material": "amorphous La₀.₈Be₀.₂O₁.₀₂N₀.₂₅ on monolayer WS₂", "family": "amorphous insulators on monolayer channels", "design": {"channel": "WS2", "host": "La", "guest": "Be", "share": 0.2, "nitrogen": 0.2}, "what": "one cell of amorphous La₀.₈Be₀.₂O₁.₀₂N₀.₂₅", "formula": "Be9La35N11O45", "method": "Quenched from the melt with the learned potential PET-MAD, which also gave the vibrations, and relaxed with its cell in r²SCAN (our DFT code). The gap with vibrations is from one snapshot, so its difference from the gap at rest is noisy. A gap is at Γ. It passes over one filled level for every 20 anions, and up to as many empty ones that are spread over fewer than ten atoms. The optical permittivity is from r²SCAN in VASP.", "check_against_measurements": {"summary": "This method failed its check, against 20 barriers for holes by photoemission on MoS₂ and WS₂ of one or more layers. A change of insulator was 1.31 eV off (root mean square), where 0.5 was allowed and predicting no change gives 1.28. The values were 1.0 eV off, and the worst, one each of TiO₂ and ZnO, 2.5 eV. Three changes of channel on silica were 0.95 eV off, against 0.57. Six conduction edges by internal photoemission were from 0.4 eV too low to 1.4 eV too high. These figures are from before hydrogen was tethered to the anions in the melt. The channel's gap, which the barrier for electrons subtracts, is unchecked, as are the density, the permittivity and the bonds.", "properties": {}}, "caveats": ["By our own rule, a cell is partly crystallised if its cations' strongest Bragg peak is over half a perfect crystal's. Glassy ones have 0.15 to 0.4 of it, and some lie between.", "The hybrid's gaps of these glasses can miss those of real films by about 2 eV either way. Silica's is 9.9 eV against a measured 8.9 (Afanas'ev and Stesmans, 2000)."], "quench_ps": 13.8, "partly_crystallised": false, "density_g_cm3": 5.791, "optical_permittivity_zz": 4.59, "gap_ev": {"r2scan": 2.762, "hse06": 3.576, "dielectric_dependent_pbe0": 4.062, "dielectric_dependent_pbe0_with_vibrations": 4.097}, "cations": {"Be": {"anions_around": 3.333, "median_bond_angstrom": 1.611}, "La": {"anions_around": 6.057, "median_bond_angstrom": 2.476}}, "largest_force_left_ev_angstrom": 0.058, "structure_from_learned_potential": {"lattice_angstrom": [[11.831, 0.0, 0.0], [0.0, 11.831, 0.0], [0.0, 0.0, 11.831]], "sites_fractional": [["Be", 0.9332, 0.6184, 0.0758], ["O", 0.007, 0.4602, 0.6514], ["N", 0.6842, 0.6756, 0.5138], ["La", 0.4645, 0.6013, 0.5839], ["La", 0.1253, 0.3646, 0.1272], ["La", 0.1516, 0.6851, 0.0137], ["La", 0.2703, 0.9676, 0.0408], ["La", 0.0104, 0.026, 0.5328], ["O", 0.6353, 0.6745, 0.7379], ["N", 0.1498, 0.0821, 0.6655], ["O", 0.6476, 0.8327, 0.3317], ["La", 0.7427, 0.6485, 0.9231], ["O", 0.6049, 0.4174, 0.1775], ["La", 0.4615, 0.2877, 0.5865], ["O", 0.9477, 0.7086, 0.9797], ["La", 0.4517, 0.73, 0.8428], ["La", 0.9162, 0.906, 0.9363], ["N", 0.2535, 0.7945, 0.1512], ["Be", 0.9996, 0.2999, 0.3409], ["La", 0.3771, 0.2349, 0.0465], ["O", 0.8105, 0.6055, 0.1248], ["O", 0.162, 0.6333, 0.3962], ["La", 0.3919, 0.8996, 0.5423], ["O", 0.637, 0.2321, 0.4604], ["La", 0.5317, 0.296, 0.3066], ["Be", 0.9021, 0.5522, 0.6469], ["La", 0.6774, 0.0364, 0.0565], ["O", 0.7836, 0.4288, 0.9414], ["La", 0.7856, 0.1358, 0.7622], ["Be", 0.4946, 0.0749, 0.2057], ["Be", 0.6962, 0.6154, 0.6369], ["O", 0.771, 0.5039, 0.6252], ["La", 0.123, 0.3235, 0.5709], ["O", 0.4685, 0.7352, 0.4298], ["Be", 0.7992, 0.589, 0.4924], ["Be", 0.9711, 0.7077, 0.804], ["O", 0.1014, 0.3866, 0.3526], ["La", 0.9733, 0.0951, 0.169], ["O", 0.0707, 0.0231, 0.3354], ["N", 0.8187, 0.0327, 0.59], ["La", 0.4415, 0.533, 0.0804], ["N", 0.4853, 0.4567, 0.4316], ["O", 0.8556, 0.0943, 0.9756], ["O", 0.3905, 0.0905, 0.6389], ["O", 0.1397, 0.357, 0.9197], ["La", 0.8002, 0.4081, 0.1437], ["La", 0.4871, 0.0663, 0.8134], ["O", 0.7367, 0.8387, 0.0238], ["O", 0.3175, 0.6092, 0.9337], ["N", 0.9485, 0.2817, 0.2149], ["La", 0.6179, 0.5809, 0.3352], ["La", 0.1258, 0.6507, 0.5933], ["La", 0.7922, 0.7975, 0.2101], ["O", 0.404, 0.1615, 0.2329], ["O", 0.3678, 0.9014, 0.8708], ["La", 0.242, 0.1297, 0.3329], ["La", 0.1466, 0.8266, 0.3276], ["O", 0.9693, 0.2429, 0.4583], ["O", 0.9745, 0.7557, 0.2673], ["O", 0.1249, 0.8492, 0.5468], ["O", 0.4709, 0.4415, 0.7132], ["N", 0.1097, 0.9565, 0.9244], ["O", 0.8155, 0.9921, 0.2132], ["O", 0.5591, 0.1857, 0.9649], ["O", 0.2522, 0.4926, 0.5853], ["O", 0.6709, 0.9805, 0.8184], ["La", 0.4446, 0.8219, 0.2448], ["O", 0.104, 0.6992, 0.7985], ["La", 0.117, 0.1588, 0.8515], ["Be", 0.2718, 0.1411, 0.6655], ["O", 0.1803, 0.152, 0.1325], ["La", 0.734, 0.8567, 0.6602], ["N", 0.3478, 0.7383, 0.6751], ["La", 0.6926, 0.0316, 0.4153], ["O", 0.3208, 0.4, 0.1858], ["O", 0.5691, 0.5721, 0.9387], ["O", 0.3021, 0.2751, 0.4524], ["La", 0.2888, 0.4494, 0.8021], ["O", 0.5319, 0.6671, 0.1796], ["O", 0.6124, 0.2303, 0.7247], ["La", 0.9843, 0.5683, 0.3255], ["O", 0.2719, 0.2708, 0.7026], ["O", 0.9125, 0.8236, 0.7681], ["O", 0.9259, 0.6249, 0.5305], ["N", 0.5875, 0.9128, 0.535], ["La", 0.9592, 0.4239, 0.8459], ["O", 0.8954, 0.6032, 0.7758], ["N", 0.0337, 0.536, 0.1101], ["Be", 0.604, 0.7919, 0.457], ["O", 0.6123, 0.1118, 0.2407], ["O", 0.4768, 0.9821, 0.1181], ["La", 0.1891, 0.882, 0.7517], ["O", 0.3214, 0.9508, 0.3623], ["O", 0.9517, 0.2477, 0.763], ["N", 0.7984, 0.4878, 0.3804], ["La", 0.7955, 0.3392, 0.5099], ["O", 0.3128, 0.128, 0.9058], ["La", 0.2879, 0.4723, 0.3776], ["La", 0.5959, 0.3773, 0.862], ["O", 0.4152, 0.3865, 0.9389]]}, "structure_after_r2scan": {"lattice_angstrom": [[11.623, 0.088, -0.031], [0.088, 12.05, 0.002], [-0.031, 0.002, 11.91]], "sites_fractional": [["Be", 0.9284, 0.625, 0.0917], ["O", 0.0299, 0.4852, 0.665], ["N", 0.6848, 0.6708, 0.5223], ["La", 0.467, 0.5961, 0.5849], ["La", 0.1222, 0.3713, 0.1279], ["La", 0.1439, 0.6979, 0.0153], ["La", 0.2788, 0.966, 0.0383], ["La", 0.0126, 0.019, 0.5317], ["O", 0.6348, 0.6725, 0.7445], ["N", 0.1381, 0.079, 0.6735], ["O", 0.6551, 0.8357, 0.3437], ["La", 0.7376, 0.648, 0.9294], ["O", 0.604, 0.4154, 0.1781], ["La", 0.4512, 0.2912, 0.5872], ["O", 0.9331, 0.7232, 0.008], ["La", 0.4476, 0.7228, 0.844], ["La", 0.9163, 0.9132, 0.9376], ["N", 0.2584, 0.8002, 0.1511], ["Be", 0.9931, 0.3065, 0.3411], ["La", 0.372, 0.231, 0.0438], ["O", 0.8059, 0.6065, 0.144], ["O", 0.1677, 0.6346, 0.3942], ["La", 0.3815, 0.8905, 0.5493], ["O", 0.6251, 0.2275, 0.4673], ["La", 0.5335, 0.2931, 0.3039], ["Be", 0.9125, 0.5638, 0.6487], ["La", 0.664, 0.0171, 0.0347], ["O", 0.7823, 0.4303, 0.9415], ["La", 0.7951, 0.1408, 0.7491], ["Be", 0.5093, 0.0712, 0.2051], ["Be", 0.7018, 0.6155, 0.6465], ["O", 0.7824, 0.5062, 0.6326], ["La", 0.1087, 0.3273, 0.5762], ["O", 0.4703, 0.7369, 0.4355], ["Be", 0.8012, 0.585, 0.5014], ["Be", 0.9761, 0.7208, 0.7828], ["O", 0.0928, 0.3942, 0.3558], ["La", 0.9834, 0.0999, 0.1675], ["O", 0.0702, 0.0228, 0.3313], ["N", 0.8164, 0.0256, 0.5852], ["La", 0.4364, 0.5318, 0.0837], ["N", 0.4903, 0.453, 0.4296], ["O", 0.9151, 0.11, 0.9209], ["O", 0.3814, 0.0906, 0.6356], ["O", 0.1288, 0.356, 0.9192], ["La", 0.8001, 0.4109, 0.1427], ["La", 0.4854, 0.0679, 0.803], ["O", 0.6989, 0.8214, 0.0119], ["O", 0.3092, 0.6068, 0.9364], ["N", 0.9489, 0.2849, 0.2116], ["La", 0.6212, 0.5788, 0.3398], ["La", 0.1445, 0.6519, 0.5925], ["La", 0.7873, 0.8008, 0.2009], ["O", 0.4118, 0.1538, 0.229], ["O", 0.3786, 0.901, 0.8645], ["La", 0.2482, 0.1254, 0.3316], ["La", 0.1462, 0.8247, 0.3256], ["O", 0.9631, 0.2475, 0.4556], ["O", 0.9674, 0.7582, 0.2723], ["O", 0.1383, 0.8521, 0.539], ["O", 0.468, 0.4407, 0.7188], ["N", 0.115, 0.9252, 0.9383], ["O", 0.8402, 0.974, 0.1296], ["O", 0.5534, 0.1802, 0.9623], ["O", 0.2632, 0.4883, 0.5799], ["O", 0.6867, 0.9907, 0.824], ["La", 0.4475, 0.8216, 0.2505], ["O", 0.1058, 0.6972, 0.7993], ["La", 0.1034, 0.1638, 0.8544], ["Be", 0.2615, 0.1404, 0.6685], ["O", 0.1796, 0.1491, 0.1274], ["La", 0.7392, 0.8524, 0.6685], ["N", 0.3423, 0.7268, 0.674], ["La", 0.6738, 0.0308, 0.4378], ["O", 0.3231, 0.3919, 0.1877], ["O", 0.5638, 0.5656, 0.9421], ["O", 0.2993, 0.2704, 0.4473], ["La", 0.2821, 0.4523, 0.8042], ["O", 0.5252, 0.6615, 0.1893], ["O", 0.6088, 0.2302, 0.7253], ["La", 0.981, 0.5724, 0.3324], ["O", 0.2604, 0.2695, 0.7009], ["O", 0.9388, 0.8425, 0.7564], ["O", 0.9303, 0.6271, 0.5312], ["N", 0.583, 0.9043, 0.554], ["La", 0.9549, 0.4348, 0.8405], ["O", 0.8898, 0.6252, 0.7723], ["N", 0.0311, 0.5388, 0.1134], ["Be", 0.6044, 0.7877, 0.466], ["O", 0.6293, 0.103, 0.2401], ["O", 0.4878, 0.9757, 0.1221], ["La", 0.1804, 0.8819, 0.7582], ["O", 0.3251, 0.949, 0.3673], ["O", 0.9495, 0.2758, 0.7294], ["N", 0.8003, 0.4826, 0.3917], ["La", 0.7869, 0.34, 0.517], ["O", 0.3078, 0.1237, 0.9013], ["La", 0.2871, 0.466, 0.3781], ["La", 0.5915, 0.3728, 0.8656], ["O", 0.4069, 0.3843, 0.9421]]}, "run_times": ["r²SCAN and HSE06 on the channel in our DFT code, 2 runs (3 to 12 atoms): 22 to 28 s each on 16 vCPUs (AMD EPYC, Intel Xeon).", "melt, quench and vibrations of the glass with PET-MAD, 6 runs (100 atoms): 1,671 to 2,107 s each on 4 vCPUs (AMD EPYC).", "r²SCAN relaxation of the glass in our DFT code, 6 runs (100 atoms): 109 to 633 s each on 16 vCPUs (AMD EPYC).", "levels of the glass in our DFT code, once with HSE06 and twice with dielectric-dependent PBE0, 6 runs (100 atoms): 277 to 577 s each on 16 vCPUs (AMD EPYC).", "melt and quench of the film with PET-MAD, 16 runs (123 atoms): 926 to 7,064 s each on 4 vCPUs (AMD EPYC, Intel Xeon).", "relaxation of the sheet on the film with PET-MAD and D3, 16 runs (159 atoms): 321 to 2,666 s each on 4 vCPUs (AMD EPYC, Intel Xeon).", "r²SCAN+rVV10 relaxation of the stack in our DFT code, 16 runs (159 atoms): 98 to 328 s each on 16 vCPUs (AMD EPYC, Intel Xeon)."]}